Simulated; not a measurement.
{"formula": "YbFe2Si2", "space_group": "I4/mmm", "property": "magnetic ground state among collinear orders", "method": {"name": "r²SCAN", "program": "dft", "known_error": "On compounds of Ce, Yb and the actinides in our tests, it told rightly whether a magnet has a net moment or is an antiferromagnet in 29 of 41, and gave moments to 30 of 43 that have no magnetic order."}, "notes": ["The moments are spins alone, and a site's is that within a sphere whose radius is about 0.4 of its atom's shortest bond.", "The values with spin–orbit coupling rest on a further run, with no atom moved and the spins started along c. All the others leave it out.", "The polarisation is averaged over about 0.1 eV.", "Moments that are too large can reverse the polarisation's sign, as they do in iron.", "r²SCAN binds trivalent Yb too weakly, by about 0.6 eV for each Yb atom beyond its usual error, and divalent YbCl₂ by 0.4, in our tests against measurement. It also puts Yb's filled 4f levels too high, which narrows the gap of a compound of divalent Yb or closes it.", "In our tests r²SCAN made most magnetic metals' net moments too large, a few by over half. A weak moment can be several times too large, and even a large one may not be real."], "caution": "Some of these results are doubtful; see the notes after them.", "values": {"magnetic_order": "ferromagnetic", "kind_of_order_is_decided_in_this_method": true, "net_moment_μB_per_formula_unit": 4.28, "magnetisation_T": 0.65, "site_moments_μB": {"Yb": -0.38, "Fe": 2.46, "Si": -0.08}, "spin_polarisation_at_fermi_level_percent": 50, "with_spin_orbit": {"sizes_of_spin_moments_μB": {"Yb": 0.25, "Fe": 2.47}, "net_spin_moment_μB_per_formula_unit": 4.44}, "without_it_on_the_same_k_points": {"sizes_of_spin_moments_μB": {"Yb": 0.27, "Fe": 2.44}, "net_spin_moment_μB_per_formula_unit": 4.32}, "list_of_orders": [{"order": "parallel spins", "energy_meV_per_magnetic_atom": 0}, {"order": "spins opposed in none of the Fe–Fe pairs at 2.70 Å and all at 5.23 Å (no moment on Yb)", "energy_meV_per_magnetic_atom": 8.1}, {"order": "spins opposed in 1/4 of the Fe–Fe pairs at 2.70 Å and half at 5.23 Å (no moment on Yb)", "energy_meV_per_magnetic_atom": 63}, {"order": "spins opposed in all of the Fe–Fe pairs at 2.70 Å and none at 5.23 Å (0.1 μB on Yb)", "energy_meV_per_magnetic_atom": 190}]}, "measured": ["The measured magnetic order of its Yb atoms is antiferromagnetic, at low temperature (quoted by Schubert et al., arXiv:1909.05194, 2019).", "A real order can be non-collinear, or repeat over a longer distance than any of the few arrangements that are calculated.", "Measured: ordered moment 2 μB (for Yb, Mössbauer)."], "structure": {"cell": {"a": 3.824, "c": 10.453}, "sites": [["Yb", "2a", 0, 0, 0], ["Fe", "4d", 0, 0.5, 0.25], ["Si", "4e", 0, 0, 0.3861]], "relaxed_in": "r²SCAN", "starting_structure": "a calculated one from the Materials Project"}, "ground_state": {"method": "r²SCAN", "program": "dft", "energy_above_hull_meV_per_atom": 0}, "notes_on_the_results": {"notes": ["By their coarse meshes of k-points, the list's energies can be several meV off.", "The opposed moments on Yb are too small to count in the order's name, and over 0.5 μB they would make it ferrimagnetic.", "This is the lowest state found from 16 collinear starts. The list's distances and energies, per Fe, are from rougher runs with fewer k-points, on the structure relaxed from parallel spins. With the two compared states relaxed and with the full k-points, the best other state lies 5.1 meV per Fe higher. The list leaves out further states, from +68 up.", "Spin–orbit coupling takes the ground state's density of states at the Fermi level from 0.87 to 1.45 per eV per atom. So large a change may come from a sharp peak, and is then unreliable."]}}